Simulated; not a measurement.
{"formula": "Ba2Au6Sn3", "space_group": "P-62m", "property": "electric field gradients and quadrupole couplings", "method": {"name": "r²SCAN", "program": "dft", "known_error": "These runs use's own PAW data, which differ from the ground state's."}, "notes": ["The gradients are for atoms at rest. Vzz is the tensor's principal value of largest size. A coupling is the size of eQVzz/h, for the isotope's tabulated quadrupole moment Q (Stone, IAEA, INDC(NDS)-0833, 2021). A site's number counts its element's sites in the structure's order.", "Spin–orbit coupling is left out, which can move the gradients at and beside Au and Sn. In our tests it moved some heavy elements' by next to nothing, and Bi's in Bi₂Se₃ by over half."], "caution": "Some of these results are doubtful; see the notes after them.", "structure": {"cell": {"a": 8.245, "c": 4.956}, "sites": [["Ba", "2c", "1/3", "2/3", 0], ["Au", "3f", 0.1977, 0, 0], ["Au", "3g", 0.6592, 0, 0.5], ["Sn", "3g", 0.3282, 0, 0.5]], "relaxed_in": "r²SCAN", "starting_structure": "a calculated one from the Alexandria database"}, "values": {"sites": {"Ba": {"Vzz_1e21_V_per_m2": -0.64, "asymmetry": 0.0, "isotope": "137Ba", "quadrupole_coupling_size_MHz": 3.67, "highest_NQR_line_MHz": 1.83}, "Au1": {"Vzz_1e21_V_per_m2": 17.7, "asymmetry": 0.32, "Vzz_axis": "at right angles to c", "isotope": "197Au", "quadrupole_coupling_size_MHz": 234, "highest_NQR_line_MHz": 119}, "Au2": {"Vzz_1e21_V_per_m2": 29.3, "asymmetry": 0.37, "Vzz_axis": "along c", "isotope": "197Au", "quadrupole_coupling_size_MHz": 388, "highest_NQR_line_MHz": 198}, "Sn": {"Vzz_1e21_V_per_m2": -5.63, "asymmetry": 0.7}}}, "ground_state": {"method": "r²SCAN", "program": "dft", "energy_above_hull_meV_per_atom": 55, "magnetic_order": "none"}, "notes_on_the_results": {"notes": ["By Löwdin's projections in the DFT code, Au1's d orbitals hold 9.71 electrons, and dxy + dx²−y² − (dxz + dyz)/2 − dz² is −0.06, with z along the axis of Vzz; Au2's d orbitals hold 9.69 electrons, and dxy + dx²−y² − (dxz + dyz)/2 − dz² is −0.07, with z along the axis of Vzz. These counts move charge from anions to cations, so they compare only between sites with like neighbours, and to about 0.03 electron. A positive imbalance makes Vzz more positive, but uneven p orbitals, which aren't counted, often outweigh it.", "The gradient at Au1 and Au2 is less sure than the known error says. Those of linear gold(I) were 11 to 38% too small, and those of square-planar gold(III) up to 1.9 mm/s off, most of all where the measured one is near zero.", "At Ba and Sn, a coarser mesh of k-points may change the gradient by up to a quarter, or by 0.04 × 10²¹ V/m² where it is small."]}, "run_times": {"this_property": ["r²SCAN single point with electric field gradients (11 atoms, 832 k-points): 74 s on 4 vCPUs (Intel Xeon).", "r²SCAN single point with electric field gradients on a coarser k-mesh as a check (11 atoms, 360 k-points): 66 s on 4 vCPUs (Intel Xeon).", "r²SCAN single point (11 atoms, 360 k-points): 81 s on 4 vCPUs (Intel Xeon).", "Together these used 15 vCPU-minutes."]}}